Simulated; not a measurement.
{"what": "The passage of one Mg atom through monolayer 1H-MoSe₂ with no defect.", "series": ["Metals through monolayer 1H-MoSe₂ with no defect (the metal changes)", "Mg through openings in monolayer 1H-MoSe₂ (the opening changes)", "Mg through sheets with no defect (the sheet changes)"], "method": "Plane-wave PAW DFT in our DFT code, with a smooth cutoff about 450 eV, Gaussian smearing of 0.01 eV, a dipole correction and a search for lower electronic states at each minimum and top. Structures, and every value that names no other method, are from r²SCAN+rVV10 on Γ alone, at its own lattice constant. The values of HSE06+rVV10, rev-vdW-DF2, RPBE are single points at those structures, and not their own minima or saddles. HSE06's rVV10 has our DFT code's own fitted damping. RPBE has no dispersion. Each value under energies includes the change that r²SCAN+rVV10 gave on a Γ-centred 3×3 k-mesh. The periodic cell is neutral, with one guest, and the sheet free-standing, with no substrate, metal film or field. Energies are static, with no zero-point or thermal terms, and with collinear spin and no spin–orbit coupling.", "search": "The learned potential PET-MAD-S 1.6 proposed the structures: it dropped the atom on up to ten spots of each face (or of one, where they're alike) and put it at 16 random places in the sheet, all within 2.5 Å of the cell's middle, and relaxed 7 ways through, of which 2 had their minima relaxed in DFT. The minima and tops given here were then relaxed in r²SCAN+rVV10, with every atom free and the cell fixed, the tops by a climbing elastic band. The atom was also dropped on any of the usual sites that those lacked in r²SCAN+rVV10 itself. The path is the lowest over all those hops, which may be joined through copies by symmetry. Hops that looked far lower than the highest weren't climbed. No path was tried on which the atom stays behind in place of one of the sheet's, so a lower route may exist. The landings and the path were chosen on the coarser k-mesh. In choosing the deepest minimum, one more within 0.15 eV of the lowest was also compared on the finer one.", "lab_check": "The barriers are unchecked, as we found no measured one for a metal's passage through a known opening. Against related measurements, mostly on supported sheets or bulk crystals, r²SCAN+rVV10 missed two of our marks. Taking a top under the free atom's energy plus 0.3 eV as passable, it gave 4 of 5 reported outcomes (3 of them inferred with DFT's help), but not the only one that was blocked, Au at bilayer silica. For K on graphene it gave a binding 46% (0.46 eV) stronger, and a height just over 7% lower, than those on graphite, against marks of 25% and 7%. It met our marks on 6 bond lengths in graphene's holes (1.2% off on average; 4 are EXAFS fits of N-doped carbon powders) and on adatoms' sites and magnetism (5 of 6 right, but not Co's site).", "known_errors": "The search can miss a lower path or minimum. A second one, with other random starts and twice the effort, moved 5 of 58 random cases' barriers by over 0.1 eV: one down by 0.4 eV (53%), and four up by 8 to 14%. Another learned potential led DFT to a barrier over 0.1 eV lower in 2 of 27 (by 4 to 5%), and to such a deeper minimum in 1 of 28 (by 7% of its binding). Cells about twice as large moved 10 barriers by 0.05 eV on average (1.5% of their mean, but 45% of the smallest), and their binding energies by up to 7%, though the cases that depend most on the k-mesh weren't among them. In 4 cases VASP, on the same structures, differed by up to 0.02 eV in the barrier (at most 8%) and up to 0.13 eV in the binding energy (29% of that one).", "definitions": "A minimum counts if the guest has pulled none of the sheet's atoms from its place, or else only where no other was found. A landing is the lowest such one that an atom dropped from that side relaxed into, which can lie within the sheet, or at which the proposed paths stopped at over 2.2 Å from the middle on that side, if the way from there has the same top. A barrier is the path's top over that landing, so it leaves out the energy to get away again afterwards. The binding energy is the free atom's and the empty sheet's, less that of the deepest minimum that counts, which needn't lie on the path. A height is over the sheet's middle plane, as that lies about the atom. The solid metal is hcp Mg.", "doubts": ["Some of these results are doubtful; see the notes after them."], "empty_sheet": {"cell": "Mo27Se54", "unstrained_lattice_constant_A": 3.304, "faces_are_alike": true, "widest_straight_channel_radius_to_the_nuclei_A": 1.91, "cell_moment_muB": {"r²SCAN+rVV10": 0.0, "HSE06+rVV10": 0.0, "rev-vdW-DF2": 0.0, "RPBE": 0.0}, "highest_filled_and_lowest_empty_level_from_the_upper_vacuum_eV": {"r²SCAN+rVV10": [-5.58, -4.01], "HSE06+rVV10": [-5.81, -3.87]}}, "free_atom_moment_muB": {"r²SCAN+rVV10": 0.0, "HSE06+rVV10": 0.0, "rev-vdW-DF2": 0.0, "RPBE": 0.0}, "outcome": "In r²SCAN+rVV10 the cell's moment is 0 μB at the upper landing and 2 at the top, so the barrier assumes that the spin changes freely on the way.", "energies": {"barrier_from_above_eV": {"r²SCAN+rVV10": 3.23, "HSE06+rVV10": 2.9, "rev-vdW-DF2": 3.63, "RPBE": 3.7}, "binding_energy_eV": {"r²SCAN+rVV10": 0.43, "HSE06+rVV10": 0.39, "rev-vdW-DF2": 0.35, "RPBE": 0.01}, "top_over_the_free_atom_eV": {"r²SCAN+rVV10": 2.81, "HSE06+rVV10": 2.52, "rev-vdW-DF2": 3.28, "RPBE": 3.69}, "deepest_minimum_over_the_solid_metal_eV": {"r²SCAN+rVV10": 1.38}, "top_over_the_solid_metal_eV": {"r²SCAN+rVV10": 4.62}}, "agreement": {"barrier_from_above": "The 4 functionals span 0.80 eV (25% of r²SCAN+rVV10's value), and agree on the sign.", "binding_energy": "The 4 functionals span 0.42 eV (98% of r²SCAN+rVV10's value), and agree on the sign.", "top_over_the_free_atom": "The 4 functionals span 1.17 eV (42% of r²SCAN+rVV10's value), and agree on the sign."}, "rates": {"about": "log₁₀ of the passages a second of an atom at the upper landing, by Arrhenius's law with an assumed, and not calculated, attempt frequency of 10¹³ per second. It leaves out getting away on the far side, and the atom's leaving by easier ways.", "at_100_C": {"r²SCAN+rVV10": -30.6, "HSE06+rVV10": -26.2, "rev-vdW-DF2": -36.0, "RPBE": -37.0, "spread_in_decades": 10.8}, "at_400_C": {"r²SCAN+rVV10": -11.2, "HSE06+rVV10": -8.7, "rev-vdW-DF2": -14.2, "RPBE": -14.7, "spread_in_decades": 6.0}}, "landing_from_above": {"height_A": 3.79, "nearest_neighbours_A": {"Se": [2.88, 2.88, 2.88]}, "guest_hirshfeld_moment_muB": 0.0, "guest_bader_charge_e": 0.72, "largest_move_of_a_sheet_atom_A": 0.05, "cell_moment_muB": {"r²SCAN+rVV10": 0.0, "HSE06+rVV10": 0.0, "rev-vdW-DF2": 0.0, "RPBE": 0.0}, "highest_filled_and_lowest_empty_level_from_the_upper_vacuum_eV": {"r²SCAN+rVV10": [-4.44, -3.91], "HSE06+rVV10": [-4.57, -3.78]}}, "top_of_the_path": {"height_A": 0.61, "nearest_neighbours_A": {"Se": [2.32, 2.49, 2.5], "Mo": [2.57, 2.7, 3.14]}, "guest_hirshfeld_moment_muB": 0.08, "guest_bader_charge_e": 1.6, "sheet_bonds_opened": ["Mo–Se from 2.53 to 4.70 Å", "Mo–Se from 2.53 to 3.81 Å"], "sheet_bonds_made": ["Mo–Se from 4.16 to 2.65 Å", "Mo–Se from 4.16 to 2.63 Å"], "largest_move_of_a_sheet_atom_A": 1.6, "cell_moment_muB": {"r²SCAN+rVV10": 2.0, "HSE06+rVV10": 2.0, "rev-vdW-DF2": 0.0, "RPBE": 0.0}, "highest_filled_and_lowest_empty_level_from_the_upper_vacuum_eV": {"r²SCAN+rVV10": [-5.06, -4.71], "HSE06+rVV10": [-5.38, -4.53]}, "energy_of_bending_the_sheet_alone_eV": 5.68}, "path": {"about": "From above to below, in r²SCAN+rVV10, without the finer mesh. Energies count from the landing from above, and the images' include the smearing's entropy.", "steps": [{"minimum_eV": 0.0, "height_A": 3.79, "nearest_neighbours_A": {"Se": [2.88, 2.88, 2.88]}}, {"hop": "climbed", "top_eV": 3.19, "images_height_A": [3.79, 2.76, 1.7, 0.61, -0.12, -1.07, -2.23, -2.76, -3.79], "images_eV": [0.0, 1.73, 2.77, 3.31, 3.11, 2.95, 2.76, 1.85, 0.0], "images_cell_moment_muB": [0, 0, 0, 0, 0, 0, 0, 0, 0]}, {"minimum_eV": 0.0, "height_A": -3.79, "nearest_neighbours_A": {"Se": [2.88, 2.88, 2.88]}}], "higher_paths_tops_eV": [3.66]}, "structures": {"about": "Cartesian positions in Å, from r²SCAN+rVV10, of the guest and of 24 of the sheet's atoms about its way.", "cell": [[14.866, 8.583, 0.0], [-14.866, 8.583, 0.0], [0.0, 0.0, 17.0]], "empty": ["Mo 4.96 -0.95 0.00", "Mo 3.30 1.91 0.00", "Se 4.96 0.95 1.66", "Se 4.96 0.95 -1.66", "Mo 0.00 1.91 0.00", "Se 1.65 0.95 1.66", "Se 1.65 0.95 -1.66", "Se 0.00 3.81 -1.66", "Se -1.65 -4.77 1.66", "Se -1.65 -4.77 -1.66", "Mo 0.00 -3.81 0.00", "Se 1.65 -4.77 1.66", "Se 1.65 -4.77 -1.66", "Mo -1.65 -0.95 0.00", "Se 0.00 -1.91 1.66", "Se 0.00 -1.91 -1.66", "Mo 3.30 -3.81 0.00", "Mo 1.65 -0.95 0.00", "Se 3.30 -1.91 1.66", "Se 3.30 -1.91 -1.66", "Se -3.30 -1.91 1.66", "Se -3.30 -1.91 -1.66", "Se -1.65 0.95 1.66", "Se -1.65 0.95 -1.66"], "landing_from_above": ["Mg 1.65 -0.95 3.83", "Mo 4.96 -0.94 0.01", "Mo 3.32 1.90 0.01", "Se 4.98 0.97 1.67", "Se 4.96 0.95 -1.65", "Mo -0.01 1.90 0.01", "Se 1.65 0.98 1.70", "Se 1.65 0.94 -1.63", "Se 0.00 3.80 -1.66", "Se -1.66 -4.78 1.66", "Se -1.64 -4.76 -1.66", "Mo 0.01 -3.82 0.01", "Se 1.65 -4.79 1.67", "Se 1.65 -4.77 -1.65", "Mo -1.65 -0.94 0.01", "Se -0.02 -1.92 1.70", "Se 0.02 -1.90 -1.63", "Mo 3.29 -3.82 0.01", "Mo 1.65 -0.95 0.05", "Se 3.32 -1.92 1.70", "Se 3.29 -1.90 -1.63", "Se -3.31 -1.91 1.66", "Se -3.29 -1.90 -1.66", "Se -1.67 0.97 1.67", "Se -1.65 0.95 -1.65"], "top_of_the_path": ["Mg 1.22 -1.75 0.74", "Mo 5.27 -1.19 -0.07", "Mo 3.23 2.37 -0.08", "Se 4.85 0.93 1.50", "Se 4.85 0.91 -1.68", "Mo -0.03 1.97 0.00", "Se 1.69 1.12 1.65", "Se 1.65 1.19 -1.75", "Se -0.02 3.87 -1.67", "Se -1.84 -4.93 1.75", "Se -1.72 -4.81 -1.62", "Mo -0.17 -3.99 0.16", "Se 1.64 -4.82 1.74", "Se 1.57 -4.76 -1.55", "Mo -1.80 -1.00 0.18", "Se -0.54 -2.19 2.18", "Se -0.05 -1.97 -1.39", "Mo 3.36 -3.95 0.05", "Mo 3.00 -0.09 -0.09", "Se 3.54 -1.96 1.68", "Se 3.38 -2.03 -1.65", "Se -3.50 -1.98 1.73", "Se -3.31 -1.95 -1.60", "Se -1.64 0.96 1.72", "Se -1.63 0.84 -1.57"]}, "notes_on_the_results": {"doubts": ["At the top an electronic state lies 0.11 eV under the one that the band followed. Its energy is given, though the structure isn't that state's own saddle."]}, "run_times": ["relaxation with r²SCAN+rVV10 in our DFT code (3 atoms): 7 s on 8 vCPUs (AMD EPYC).", "starting structures, relaxed by the learned potential PET-MAD-S 1.6 (81 atoms): 41 s on 4 vCPUs (AMD EPYC).", "r²SCAN+rVV10 relaxations in our DFT code, with searches for lower electronic states, 8 runs (81 to 82 atoms): 140 to 746 s each on 16 vCPUs (AMD EPYC, Intel Xeon).", "a search for resting places and paths, by the learned potential PET-MAD-S 1.6 (82 atoms): 1,091 s on 8 vCPUs (AMD EPYC).", "r²SCAN+rVV10 climbing elastic band in our DFT code, with a search for lower electronic states at its top, 3 runs (82 atoms): 1,038 to 9,344 s each on 16 vCPUs (AMD EPYC).", "single points in our DFT code, with searches for lower electronic states, by r²SCAN+rVV10, rev-vdW-DF2, RPBE, 5 runs (1 to 82 atoms): 26 to 2,802 s each on 16 vCPUs (AMD EPYC, AMD EPYC 9755, Intel Xeon 6975P-C).", "HSE06+rVV10 single point in our DFT code, started from r²SCAN+rVV10's, with searches for lower electronic states, 2 runs (82 atoms): 3,754 to 9,518 s each on 16 vCPUs (Intel Xeon, Intel Xeon Platinum 8488C).", "single points in our DFT code, with searches for lower electronic states, by r²SCAN+rVV10 (81 atoms): 1,151 s on 16 vCPUs (Intel Xeon).", "HSE06+rVV10 single point in our DFT code, started from r²SCAN+rVV10's, with searches for lower electronic states, 2 runs (1 to 81 atoms): 22 to 45 s each on one H100.", "r²SCAN+rVV10 relaxation of the solid metal in our DFT code (2 atoms): 8 s on 8 vCPUs (AMD EPYC)."]}